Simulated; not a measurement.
{"conductor": "CoSi (B20)", "space_group": "P2_13 (198)", "shape": "a free-standing wire along [111]", "atoms_in_the_bare_cut's_repeat": "Co49Si49", "nominal_diameter_nm_at_r²SCAN's_lattice": 1.32, "series": ["The wires of CoSi (B20) along [111]", "Conductors' bare wires of about 1.25 nm in diameter"], "about": "The ballistic conductance counts the channels that are open along the current, with the atoms at rest. It's the most that this perfect periodic structure could pass, with ideal contacts, and isn't a resistivity: a real line conducts far less once it's longer than a mean free path, and roughness can scatter its surface's states most.", "method": "Plane-wave PAW DFT in VASP, in r²SCAN, PBEsol and RPBE, at 450 eV, with the datasets Si and Co, about 11 Å of vacuum and no dipole correction. The structure is r²SCAN's, and in PBEsol and RPBE it's scaled evenly to that method's own bulk volume, without being relaxed again. The self-consistent run, which gives the work function, has a Gaussian smearing of 0.06 eV, and k-points that span 60 Å or more. In its fixed potential we took the bands and their slopes at 33 k-points in r²SCAN, on a mesh that is 3 times as fine near the Fermi level. Our own script then continued each level linearly across its cell of that mesh, found the chemical potential at 300 K, and averaged the number of open channels over the electrons' energies. The bulk's values are calculated likewise, along the same direction. The nominal diameter and cross-section are those of a cylinder that holds the conductor's atoms at the bulk's mean volume for an atom. The excess energy is at 0 K, over as much of the bulk crystal as its atoms make. 1 fΩ m² is 10⁻¹⁵ Ω m², and one quantum is 77.5 µS.", "structure_found_by": "Of the round cuts of about this diameter through the crystal, we took the one that breaks the fewest bonds for its girth and keeps near the formula, by a count of bonds and not by DFT. It keeps r²SCAN's bulk lattice along its axis, in the shortest repeat. PBEsol relaxed all its atoms, both as cut and from a shaken start with no symmetry. The shaken one ended no lower, to within 23 meV, so r²SCAN then relaxed the other. Longer repeats and other packings weren't searched, so it needn't be the lowest form, and a real wire might reconstruct or break up. r²SCAN's relaxation has 0.1 eV of smearing, and k-points that span 40 Å or more. With those it also tried a start with parallel moments and one with mixed signs. The cell is 3.071 eV lower with moments, so it was relaxed again with them, and the other methods start from those. Each method's final run also started from larger moments, whose state is taken, with no further relaxation, if it's over 3 meV lower. Another magnetic order may be lower still.", "tests": "Our sums gave free electrons' exact conductance within 1% in one, two and three dimensions, but they can miscount at a node or a small gap, usually upwards, unless the mesh there is very fine. Several metals' bulk conductances are within about 1% of those that a second code, our DFT code, gave by another method, and CoSi's and CuAl2's within 3%. A finer mesh moved most tested bulks' by at most about 1%. In six wires, of Cu, Ru, Mo, NiAl, CoSi and NbAs, a cutoff of 600 eV, 5 Å more vacuum or denser k-points in the self-consistent run moved r²SCAN's conductance by at most 1.3%, its excess energy by 0.2% and its work function by 0.09 eV (2%). Two other settings matter more. ", "lab_check": "The conductance hasn't been checked against measurements. The work functions missed our check, on 24 clean faces of ten elements, in films of 1.5 nm or more, against Derry, Kern and Worth's recommended values (as arXiv:1902.07811 quotes them). On average r²SCAN's were 0.28 eV (5.9%) off, PBEsol's 0.20 eV (4.2%) and RPBE's 0.41 eV (8.7%), mostly too low, where our mark was 5%. Their changes between faces were 38 to 43% off, against a mark of 35%, though about 89% had the right sign.", "doubts": ["Some of these results are doubtful; see the notes after them."], "results": {"r²SCAN": {"ballistic_conductance_along": {"[111]": {"in_quanta_of_2e2_over_h": 1.2, "per_area_of_the_cross_section_per_fOhm_m2": 0.0685, "the_bulk's_per_fOhm_m2": 0.0674, "over_the_bulk's": 1.02, "quanta_with_the_chemical_potential_shifted_by_eV": {"-0.2": 3.31, "-0.1": 2.16, "+0.1": 3.16, "+0.2": 3.81}, "percent_in_the_up_spin": 64, "conductivity_over_the_bulk's_if_all_states_had_one_lifetime": 0.663}}, "density_of_states_at_the_chemical_potential_per_eV_and_atom_of_the_conductor": 0.193, "the_bulk's_density_of_states": 0.141, "work_function_eV": 4.54, "excess_energy_eV_per_atom": 0.503, "excess_energy_per_nominal_surface_J_m2": 2.52, "moments_in_the_atoms'_spheres_muB": {"least": -0.24, "most": 1.46, "sum": 26.27}}, "PBEsol": {"lengths_scaled_by": 1.0007, "ballistic_conductance_along": {"[111]": {"in_quanta_of_2e2_over_h": 3.32, "per_area_of_the_cross_section_per_fOhm_m2": 0.189, "the_bulk's_per_fOhm_m2": 0.0779, "over_the_bulk's": 2.43, "quanta_with_the_chemical_potential_shifted_by_eV": {"-0.2": 4.18, "-0.1": 4.18, "+0.1": 3.48, "+0.2": 3.29}, "percent_in_the_up_spin": 61, "conductivity_over_the_bulk's_if_all_states_had_one_lifetime": 1.85}}, "density_of_states_at_the_chemical_potential_per_eV_and_atom_of_the_conductor": 0.619, "the_bulk's_density_of_states": 0.159, "work_function_eV": 4.72, "excess_energy_eV_per_atom": 0.567, "excess_energy_per_nominal_surface_J_m2": 2.84, "moments_in_the_atoms'_spheres_muB": {"least": -0.09, "most": 1.08, "sum": 13.29}}, "RPBE": {"lengths_scaled_by": 1.0161, "ballistic_conductance_along": {"[111]": {"in_quanta_of_2e2_over_h": 3.0, "per_area_of_the_cross_section_per_fOhm_m2": 0.165, "the_bulk's_per_fOhm_m2": 0.0771, "over_the_bulk's": 2.15, "quanta_with_the_chemical_potential_shifted_by_eV": {"-0.2": 4.39, "-0.1": 4.05, "+0.1": 3.57, "+0.2": 2.7}, "percent_in_the_up_spin": 59, "conductivity_over_the_bulk's_if_all_states_had_one_lifetime": 1.8}}, "density_of_states_at_the_chemical_potential_per_eV_and_atom_of_the_conductor": 0.598, "the_bulk's_density_of_states": 0.172, "work_function_eV": 4.5, "excess_energy_eV_per_atom": 0.451, "excess_energy_per_nominal_surface_J_m2": 2.19, "moments_in_the_atoms'_spheres_muB": {"least": -0.18, "most": 1.21, "sum": 15.08}}}, "agreement_on_the_conductance_per_area": {"[111]": {"range_across_methods_as_percent_of_their_mean": 86, "it_is": "within 3% of the bulk's in at least one method"}}, "inside_the_wire": {"about": "In r²SCAN. The shares of the conductance along [111] weigh each state by its projections on the atoms' spheres, which favour d orbitals.", "a_bond_joins_atoms_of_the_ideal_cut_within_A": 2.75, "percent_of_the_bulk's_bonds_lost": 18, "mean_change_in_a_bond's_length_percent": -0.5, "widest_distance_across_between_nuclei_A": 12.2, "percent_of_atoms_that_lost_a_bond": 55, "percent_of_the_conductance_on_those": 55}, "structure_in_r²SCAN": {"repeat_A": [[7.5921, 0.0, 0.0]], "currents'_directions": {"[111]": [1.0, 0.0, 0.0]}, "atoms_A": [["Co", 1.12, 5.85, 10.133], ["Si", 6.402, 5.85, 10.133], ["Co", 4.689, 7.106, 11.035], ["Co", 4.689, 6.004, 8.594], ["Co", 4.689, 4.44, 10.769], ["Si", 2.938, 5.617, 11.669], ["Si", 2.938, 7.297, 9.566], ["Si", 2.938, 4.636, 9.162], ["Si", 0.398, 6.438, 12.232], ["Si", 0.398, 7.374, 8.574], ["Si", 0.398, 3.738, 9.592], ["Co", 7.206, 8.003, 10.742], ["Co", 7.206, 4.245, 11.693], ["Co", 7.206, 5.301, 7.963], ["Co", 2.169, 6.24, 7.686], ["Co", 2.169, 3.536, 11.018], ["Co", 2.169, 7.774, 11.693], ["Si", 5.429, 5.486, 12.669], ["Si", 5.429, 8.228, 9.179], ["Si", 5.43, 3.835, 8.55], ["Co", 6.129, 7.6, 13.195], ["Co", 6.128, 7.627, 7.085], ["Si", 3.857, 7.652, 13.271], ["Si", 1.342, 4.053, 13.199], ["Si", 3.857, 7.667, 7.003], ["Si", 1.342, 4.093, 7.043], ["Co", 3.604, 4.062, 13.239], ["Co", 3.604, 4.054, 7.031], ["Si", 1.342, 9.404, 10.156], ["Si", 3.857, 2.231, 10.124], ["Co", 3.604, 9.434, 10.127], ["Co", 6.129, 2.323, 10.117], ["Si", 5.447, 5.518, 6.49], ["Si", 5.447, 2.861, 12.241], ["Si", 5.447, 9.17, 11.667], ["Co", 2.178, 6.227, 13.838], ["Co", 2.178, 8.87, 7.953], ["Co", 2.178, 2.452, 8.607], ["Co", 7.27, 5.369, 14.045], ["Co", 7.27, 9.478, 8.593], ["Co", 7.27, 2.702, 7.76], ["Si", 0.376, 6.413, 6.143], ["Si", 0.376, 9.023, 12.615], ["Si", 0.376, 2.113, 11.64], ["Co", 4.753, 9.885, 7.697], ["Co", 4.753, 5.942, 14.845], ["Co", 4.753, 1.723, 7.856], ["Si", 2.965, 1.751, 12.712], ["Si", 2.965, 10.133, 12.393], ["Si", 2.965, 5.666, 5.294], ["Si", 0.407, 7.455, 14.867], ["Si", 0.407, 9.148, 6.375], ["Si", 0.407, 0.947, 9.155], ["Co", 7.229, 2.651, 13.887], ["Co", 7.229, 10.701, 11.026], ["Co", 7.229, 4.198, 5.485], ["Co", 2.112, 7.773, 5.523], ["Co", 2.112, 0.897, 10.772], ["Co", 2.112, 8.88, 14.102], ["Si", 5.499, 11.009, 9.533], ["Si", 5.499, 3.79, 14.9], ["Si", 5.499, 2.751, 5.964], ["Si", 2.923, 4.62, 15.362], ["Si", 2.923, 10.994, 8.583], ["Si", 2.923, 1.936, 6.453], ["Co", 4.688, 9.712, 13.868], ["Co", 4.688, 7.154, 4.92], ["Co", 4.688, 0.684, 11.61], ["Co", 4.741, 4.438, 4.741], ["Co", 4.741, 1.887, 14.052], ["Co", 4.741, 11.225, 11.605], ["Si", 5.421, 8.147, 15.364], ["Si", 5.421, 9.232, 5.527], ["Si", 5.421, 0.171, 9.506], ["Co", 2.104, 3.575, 4.948], ["Co", 2.104, 2.497, 14.695], ["Co", 2.104, 11.478, 10.755], ["Si", 2.95, 7.355, 15.764], ["Si", 2.95, 9.974, 6.013], ["Si", 2.95, 0.22, 8.62], ["Co", 7.156, 7.939, 4.713], ["Co", 7.156, 9.499, 14.651], ["Co", 7.156, 0.112, 11.033], ["Si", 0.453, 3.766, 15.693], ["Si", 0.453, 2.077, 5.547], ["Si", 0.453, 11.708, 9.157], ["Si", 6.518, 5.837, 16.278], ["Co", 1.168, 5.823, 16.205], ["Co", 1.168, 11.123, 7.119], ["Co", 1.0, 5.785, 4.121], ["Si", 6.351, 5.87, 4.03], ["Co", 1.0, 0.676, 13.194], ["Co", 1.168, 0.604, 7.072], ["Si", 6.351, 11.125, 13.201], ["Si", 6.519, 11.178, 7.071], ["Si", 6.351, 0.555, 13.166], ["Si", 6.519, 0.534, 7.049], ["Co", 1.0, 11.088, 13.083]], "their_moments_muB": [-0.21, -0.01, -0.22, -0.22, -0.22, 0.0, 0.0, 0.0, 0.0, 0.0, 0.0, 0.08, 0.08, 0.08, 0.07, 0.07, 0.07, -0.01, -0.01, -0.01, 0.2, 0.2, -0.01, -0.02, -0.01, -0.02, 0.29, 0.29, -0.02, -0.01, 0.29, 0.2, -0.01, -0.01, -0.01, 0.65, 0.65, 0.65, 0.36, 0.36, 0.36, -0.02, -0.02, -0.02, 0.16, 0.16, 0.16, -0.02, -0.02, -0.02, -0.03, -0.03, -0.03, 0.73, 0.73, 0.73, 1.02, 1.02, 1.02, -0.01, -0.01, -0.01, -0.03, -0.03, -0.03, 0.88, 0.88, 0.88, 0.56, 0.56, 0.56, -0.02, -0.02, -0.02, 1.17, 1.17, 1.17, 0.0, 0.0, 0.0, 1.03, 1.03, 1.03, -0.01, -0.01, -0.01, 0.01, 0.79, 0.79, 1.46, -0.05, 1.46, 0.79, -0.05, 0.01, -0.05, 0.01, 1.46]}, "notes_on_the_results": {"doubts": ["It has moments in r²SCAN, unlike the bulk in these runs. r²SCAN tends to overestimate a metal's moments, so they may be too large or spurious.", "In r²SCAN the conductance changes by over half within 0.1 eV of the chemical potential, so a small error in the levels would move it much."]}, "run_times": ["r²SCAN relaxation of a bulk crystal, in VASP, 2 runs (8 atoms): 38 to 70 s each on 16 vCPUs (AMD EPYC).", "r²SCAN bands of a bulk crystal, in VASP (8 atoms): 986 s on 32 vCPUs (Intel Xeon).", "PBEsol relaxation of a bulk crystal, in VASP, 2 runs (8 atoms): 15 to 37 s each on 16 vCPUs (AMD EPYC).", "PBEsol bands of a bulk crystal, in VASP (8 atoms): 560 s on 32 vCPUs (AMD EPYC).", "RPBE relaxation of a bulk crystal, in VASP, 2 runs (8 atoms): 25 to 71 s each on 16 vCPUs (AMD EPYC).", "RPBE bands of a bulk crystal, in VASP (8 atoms): 476 s on 32 vCPUs (Intel Xeon).", "PBEsol relaxation of a wire, in VASP, 2 runs (98 atoms): 6,258 to 6,312 s each on 32 vCPUs (AMD EPYC).", "r²SCAN relaxation of a wire, in VASP, 2 runs (98 atoms): 4,762 to 13,706 s each on 32 vCPUs (AMD EPYC, Intel Xeon).", "r²SCAN single point of a wire, in VASP, 3 runs (98 atoms): 5,342 to 10,599 s each on 32 vCPUs (AMD EPYC, Intel Xeon).", "r²SCAN relaxation of a wire, in VASP, which ended unfinished (98 atoms): 11,057 s on 32 vCPUs (Intel Xeon).", "r²SCAN bands of a wire, in VASP (98 atoms): 47,760 s on 32 vCPUs (Intel Xeon).", "r²SCAN single point of a bulk crystal, in VASP (8 atoms): 146 s on 16 vCPUs (AMD EPYC).", "PBEsol bands of a wire, in VASP (98 atoms): 35,074 s on 32 vCPUs (AMD EPYC).", "PBEsol single point of a wire, in VASP (98 atoms): 6,101 s on 32 vCPUs (AMD EPYC).", "PBEsol single point of a bulk crystal, in VASP (8 atoms): 75 s on 16 vCPUs (AMD EPYC).", "RPBE bands of a wire, in VASP (98 atoms): 41,893 s on 32 vCPUs (AMD EPYC).", "RPBE single point of a wire, in VASP (98 atoms): 5,893 s on 32 vCPUs (AMD EPYC).", "RPBE single point of a bulk crystal, in VASP (8 atoms): 88 s on 16 vCPUs (AMD EPYC)."]}